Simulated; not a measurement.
{"formula": "C2H7N3O3", "space_group": "Pna2_1", "property": "Bader charges", "method": {"name": "r²SCAN+rVV10, with Bader's analysis of the density", "program": "our DFT code", "known_error": "In our tests on over 100 crystals, our DFT code's and VASP's mean charges of an element differed by 0.01 e in the median, and by about 0.3 e at most, in perchlorates, where our DFT code's match a calculation with all the electrons."}, "notes": ["Sites are numbered by element in the order of the structure's list, and are given only where an element's atoms differ by 0.05 e or more.", "A Bader charge is not an oxidation state: in a salt it's usually smaller, and in an alloy it also counts how the atoms share the space.", "Our own script averages the atoms' charges, and gives any maximum of the density on a bond between two like atoms of a non-metal or metalloid to those atoms.", "The remaining notes are on the crystal's structure and ground state.", "In a crystal of molecules, the gap in r²SCAN+rVV10 was typically 35 to 45% narrower than by G₀W₀ in our tests."], "values": {"mean_charges_e": {"C": 0.98, "H": 0.45, "O": -0.86, "N": -0.84}, "charges_of_unlike_sites_e": {"C1": 0.44, "C2": 1.53, "H1": 0.5, "H2": 0.49, "H3": 0.11, "H4": 0.5, "H5": 0.54, "H6": 0.51, "H7": 0.48, "O1": -0.68, "O2": -0.64, "O3": -1.26, "N1": -1.22, "N2": 0.02, "N3": -1.32}, "mean_basin_volumes_Å3": {"C": 7.7, "H": 2.9, "O": 15.2, "N": 12.7}}, "structure": {"cell": {"a": 17.615, "b": 3.527, "c": 7.687}, "sites": [["C", "4a", 0.1058, 0.0465, 0], ["C", "4a", 0.172, 0.9498, 0.8977], ["H", "4a", 0.0363, 0.6229, 0.6165], ["H", "4a", 0.0511, 0.3027, 0.4539], ["H", "4a", 0.057, 0.1541, 0.9313], ["H", "4a", 0.1104, 0.6569, 0.4782], ["H", "4a", 0.1097, 0.3087, 0.6311], ["H", "4a", 0.236, 0.7273, 0.0969], ["H", "4a", 0.2257, 0.1968, 0.3877], ["O", "4a", 0.032, 0.0797, 0.2408], ["O", "4a", 0.1495, 0.8756, 0.2692], ["O", "4a", 0.1691, 0.0146, 0.7367], ["N", "4a", 0.0764, 0.4727, 0.5467], ["N", "4a", 0.097, -0.0003, 0.17], ["N", "4a", 0.2331, 0.7919, 0.9689]], "relaxed_in": "r²SCAN+rVV10", "starting_structure": "a measured one from the Crystallography Open Database"}, "ground_state": {"method": "r²SCAN+rVV10", "program": "our DFT code", "energy_above_hull_meV_per_atom": 269, "magnetic_order": "none"}, "notes_on_the_results": {"notes": ["The remaining notes are on the crystal's structure and ground state.", "Its volume ends 6% smaller than in the measured structure from which it began. The calculation leaves out thermal and zero-point expansion."]}, "run_times": {"this_property": ["Our DFT code, r²SCAN+rVV10 single point with Bader charges (60 atoms, 96 k-points): 47 s on 16 vCPUs (Intel Xeon)."]}}